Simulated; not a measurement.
{"formula": "K4NpPu3O8", "space_group": "R-3m", "property": "Mössbauer parameters", "of": {"nucleus": "237Np"}, "method": {"name": "r²SCAN", "program": "dft", "known_error": "In our tests its isomer shifts missed 6 measured ones by 6 mm/s on average, of a range of 92."}, "notes": ["The parameters are for atoms at rest. They are calculated with harder PAW data than usual. Velocities are for the γ ray of 59.54 keV. They are calculated without the U, on the structure and in the magnetic order that r²SCAN+U gave. The coupling is eQVzz, for the ground level's tabulated quadrupole moment Q of +3886 mb (Stone, IAEA, INDC(NDS)-0833, 2021).", "The isomer shift is against NpAl₂, from the density at the nucleus by a straight line that is fitted to the measured shifts of 6 sites. So few sites, of which only one is in a metal, make the known error itself unsure. The one of Np(VI) was missed by 16 mm/s when it was left out of the fit. We haven't compared this nucleus's calculated couplings with measured ones.", "Spin–orbit coupling is left out, which can move the gradients at and beside Np and Pu. In our tests it moved some heavy elements' by next to nothing, and Bi's in Bi₂Se₃ by over half.", "The gradients are those of the magnetic state, whose order, uneven filling of the orbitals or slight distortion can give a site a gradient or an asymmetry that the structure's symmetry forbids.", "The remaining notes are on the crystal's structure and ground state.", "The ground state's moments on neptunium and plutonium are the spins alone, without the orbital moments that spin–orbit coupling brings. The real moments on neptunium and plutonium, and their order, may be quite different, or they may vanish.", "With spin–orbit coupling a gap in r²SCAN+U is usually too narrow, so it needn't be nearer the real one than the gap without.", "r²SCAN+U can choose the wrong magnetic order, or give one to a crystal that really has none."], "caution": "The crystal's structure or ground state is in some doubt; see the notes after the results.", "structure": {"cell": {"a": 7.223, "c": 18.633}, "sites": [["K", "3a", 0, 0, 0], ["K", "9e", 0.5, 0, 0], ["Np", "3b", 0, 0, 0.5], ["Pu", "9d", 0.5, 0, 0.5], ["O", "6c", 0, 0, 0.2299], ["O", "18h", 0.1668, 0.8332, 0.564]], "relaxed_in": "r²SCAN+U (U = 1 eV on Np and 1 eV on Pu)", "starting_structure": "a calculated one from the Alexandria database"}, "values": {"sites": {"Np": {"isomer_shift_mm_per_s": 21, "quadrupole_coupling_mm_per_s": null}}}, "ground_state": {"method": "r²SCAN+U", "program": "dft", "energy_above_hull_meV_per_atom": 13, "magnetic_order": "ferrimagnetic", "kind_of_order_is_decided_in_this_method": false}, "notes_on_the_results": {"notes": ["At Np the calculation gives a quadrupole coupling eQVzz of +90.91 mm/s, from Vzz = +46.5 along c and η = 0.03, with Vzz in 10²¹ V/m².", "No quadrupole coupling is given as a value, since the f shell may be partly filled, and this calculation can't be relied on for which of its orbitals are filled.", "No hyperfine field is given, since at Np it usually comes mostly from the 5f electrons' orbital moment, which needs spin–orbit coupling.", "The remaining notes are on the crystal's structure and ground state.", "The magnetic order is undecided, since the lowest states are too close to rank with confidence.", "The gap depends on the order: in r²SCAN+U and on the same k-points, another state, with opposed spins and no net moment, has a gap that is 0.13 eV wider.", "An order of the f orbitals strains the crystal by up to 0.3%, which is averaged out in the structure that is given.", "The electrons with a U may settle in several states, and this is the lowest that a search found in this cell."]}, "run_times": {"this_property": ["r²SCAN single point (16 atoms, 36 k-points, spin-polarised): 3.3 min on 4 vCPUs (Intel Xeon).", "r²SCAN single point (16 atoms, 5×5×5 k-mesh, spin-polarised): 66 s on 16 vCPUs (Intel Xeon).", "r²SCAN single point with electric field gradients (16 atoms, 5×5×5 k-mesh, spin-polarised, 800 eV cutoff): 3.3 min on 16 vCPUs (Intel Xeon).", "Together these used 84 vCPU-minutes."]}}